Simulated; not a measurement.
{"formula": "KSrCrO4", "space_group": "Pnma", "property": "Bader charges", "method": {"name": "r²SCAN+U (U = 1 eV on Cr), with Bader's analysis of the density", "program": "our DFT code", "known_error": "In our tests on over 100 crystals, our DFT code's and VASP's mean charges of an element differed by 0.01 e in the median, and by about 0.3 e at most, in perchlorates, where our DFT code's match a calculation with all the electrons."}, "notes": ["Sites are numbered by element in the order of the structure's list, and are given only where an element's atoms differ by 0.05 e or more.", "A Bader charge is not an oxidation state: in a salt it's usually smaller, and in an alloy it also counts how the atoms share the space.", "Our own script averages the atoms' charges, and gives any maximum of the density on a bond between two like atoms of a non-metal or metalloid to those atoms.", "The remaining notes are on the crystal's structure and ground state.", "r²SCAN+U can choose the wrong magnetic order, or give one to a crystal that really has none."], "caution": "The crystal's structure or ground state is in some doubt; see the notes after the results.", "structure": {"cell": {"a": 7.418, "b": 5.746, "c": 9.977}, "sites": [["K", "4c", 0.1517, 0.25, 0.0801], ["Sr", "4c", 0.4973, 0.25, 0.8026], ["Cr", "4c", 0.2234, 0.25, 0.4173], ["O", "4c", 0.3111, 0.25, 0.5755], ["O", "4c", 0.4984, 0.25, 0.0637], ["O", "8d", 0.2091, 0.5102, 0.8309]], "relaxed_in": "r²SCAN+U (U = 1 eV on Cr)", "starting_structure": "a calculated one from the Materials Cloud three-dimensional crystals database, as copied in the data set Massive Atomic Diversity"}, "values": {"mean_charges_e": {"K": 0.85, "Sr": 1.66, "Cr": 2.05, "O": -1.14}, "charges_of_unlike_sites_e": {"O1": -1.15, "O2": -1.1, "O3": -1.15}, "mean_basin_volumes_Å3": {"K": 18.2, "Sr": 16.8, "Cr": 7.4, "O": 16.0}}, "ground_state": {"method": "r²SCAN+U", "program": "our DFT code", "energy_above_hull_meV_per_atom": 6, "magnetic_order": "ferromagnetic", "kind_of_order_is_decided_in_this_method": false}, "notes_on_the_results": {"notes": ["The remaining notes are on the crystal's structure and ground state.", "The crystal lies 6 meV per atom above another structure of this formula, one built by analogy with a form of KSrVO₄, in space group P2_12_12_1.", "The magnetic order is undecided, since the lowest states are too close to rank with confidence.", "The gap depends on the order: in r²SCAN+U and on the same k-points, another state, with opposed spins and no net moment, has a gap that is 0.31 eV wider.", "In our tests on oxides of tetravalent or pentavalent Cr, so narrow a gap in r²SCAN with a U was typically a quarter of HSE06's. So it may be several times too narrow, though the only one that we could set against measurement was too wide."]}, "run_times": {"this_property": ["Our DFT code, r²SCAN+U single point with Bader charges (28 atoms, 96 k-points, spin-polarised): 40 s on 16 vCPUs (AMD EPYC)."]}}